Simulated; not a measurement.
{"formula": "Ag2TiF6", "space_group": "P4_2/mnm", "property": "phonon spectrum", "method": {"name": "harmonic phonons by finite displacements in r²SCAN", "program": "Our DFT code for the forces and phonopy 4.13 for the interpolation, with our own scripts for the force constants and sums", "known_error": "In our tests of r²SCAN, 11 of 136 crystals with a measured structure had an imaginary mode, and in 7 crystals whose lowest mode was at 20i to 73i cm⁻¹, VASP's lay within 9 cm⁻¹ of it."}, "notes": ["The force constants are from frozen waves at 6 distinct wavevectors, on a superlattice that is at least 10 Å across.", "The LO–TO splitting is from Born charges and ε∞ found by perturbation theory in our DFT code with r²SCAN.", "The optical frequencies at Γ are without the shift of the longitudinal modes.", "The zone's boundary is listed only where a wave doubles the cell.", "The dispersion's lines are in the reciprocal axes of the conventional cell, and run from Γ up to the wave that doubles the primitive cell. A point with * is interpolated, which is least sure for the lowest branches, and can make a real mode imaginary. At ζ = 0 the longitudinal modes have their shift for that direction.", "A negative frequency is an imaginary one.", "The remaining notes are on the crystal's structure and ground state.", "r²SCAN puts Cu's and Ag's filled d levels too high, so such a compound's gap is typically 1 to 2 eV too narrow, and can close."], "caution": "Some of these results are doubtful; see the notes after them.", "structure": {"cell": {"a": 5.188, "c": 10.321}, "sites": [["Ag", "4e", 0, 0, 0.3406], ["Ti", "2a", 0, 0, 0], ["F", "4f", 0.2548, 0.2548, 0], ["F", "8j", 0.3226, 0.3226, 0.3683]], "relaxed_in": "r²SCAN", "starting_structure": "a calculated one from the Alexandria database"}, "values": {"has_imaginary_modes": true, "most_imaginary_frequency_cm-1": -32, "most_imaginary_at": "Γ", "highest_frequency_cm-1": 641, "optical_frequencies_at_gamma_cm-1": [-32, -26, 13, 13, 26, 26, 61, 63, 63, 84, 84, 98, 106, 106, 110, 110, 111, 133, 136, 137, 142, 155, 155, 186, 186, 213, 230, 245, 245, 254, 256, 268, 268, 268, 268, 281, 291, 294, 311, 450, 452, 452, 452, 513, 513, 517, 529, 529, 592, 592, 626], "highest_longitudinal_frequency_at_gamma_cm-1": 641, "frequencies_at_zone_boundary_cm-1": {"Z": [-29, -29, 9, 9, 10, 10, 25, 25, 61, 61, 66, 66, 82, 82, 89, 89, 103, 103, 112, 112, 140, 140, 152, 152, 160, 160, 187, 187, 221, 221, 245, 245, 255, 255, 268, 268, 269, 269, 286, 286, 311, 311, 451, 451, 452, 452, 516, 516, 527, 527, 592, 592, 628, 628], "M": [-22, -22, 21, 21, 39, 39, 42, 42, 44, 44, 63, 63, 92, 92, 101, 101, 103, 103, 109, 109, 130, 130, 132, 132, 153, 153, 183, 183, 188, 188, 239, 239, 266, 266, 278, 278, 281, 281, 287, 287, 307, 307, 455, 455, 502, 502, 527, 527, 541, 541, 547, 547, 585, 585], "A": [-20, -20, 28, 28, 28, 28, 42, 42, 62, 62, 67, 67, 83, 83, 96, 96, 99, 99, 108, 108, 132, 132, 136, 136, 153, 153, 183, 183, 189, 189, 239, 239, 266, 266, 279, 279, 281, 281, 286, 286, 309, 309, 454, 454, 497, 497, 532, 532, 542, 542, 546, 546, 585, 585], "R": [4, 4, 24, 24, 42, 42, 55, 55, 73, 73, 74, 74, 76, 76, 96, 96, 109, 109, 109, 109, 133, 133, 138, 138, 140, 140, 159, 159, 207, 207, 249, 249, 252, 252, 278, 278, 279, 279, 292, 292, 305, 305, 455, 455, 462, 462, 498, 498, 537, 537, 589, 589, 629, 629], "X": [22, 22, 24, 24, 39, 39, 46, 46, 75, 75, 75, 75, 83, 83, 96, 96, 98, 98, 121, 121, 128, 128, 134, 134, 141, 141, 163, 163, 206, 206, 249, 249, 252, 252, 277, 277, 278, 278, 292, 292, 305, 305, 452, 452, 459, 459, 500, 500, 550, 550, 589, 589, 622, 622]}, "dispersion_cm-1": {"(ζ, 0, 0)": {"ζ = 0": [-32, -26, 0, 0, 0, 13, 13, 26, 27, 61, 63, 63, 84, 98, 98, 106, 110, 110, 111, 118, 133, 136, 137, 142, 155, 155, 186, 193, 213, 230, 245, 250, 254, 256, 268, 268, 268, 270, 281, 291, 294, 311, 450, 452, 452, 452, 513, 517, 527, 529, 592, 592, 626, 641], "ζ = 1/4*": [-16, -11, 14, 22, 28, 31, 33, 52, 54, 57, 68, 70, 83, 84, 100, 101, 107, 108, 114, 120, 133, 133, 136, 138, 142, 148, 175, 180, 207, 220, 247, 249, 254, 254, 273, 273, 274, 274, 286, 297, 301, 302, 449, 450, 454, 455, 507, 516, 525, 573, 591, 591, 596, 639], "ζ = 1/2": [22, 22, 24, 24, 39, 39, 46, 46, 75, 75, 75, 75, 83, 83, 96, 96, 98, 98, 121, 121, 128, 128, 134, 134, 141, 141, 163, 163, 206, 206, 249, 249, 252, 252, 277, 277, 278, 278, 292, 292, 305, 305, 452, 452, 459, 459, 500, 500, 550, 550, 589, 589, 622, 622]}, "(ζ, ζ, 0)": {"ζ = 0": [-32, -26, 0, 0, 0, 13, 13, 26, 27, 61, 63, 63, 84, 98, 98, 106, 110, 110, 111, 118, 133, 136, 137, 142, 155, 155, 186, 193, 213, 230, 245, 250, 254, 256, 268, 268, 268, 270, 281, 291, 294, 311, 450, 452, 452, 452, 513, 517, 527, 529, 592, 592, 626, 641], "ζ = 1/4*": [-14, 16, 17, 23, 25, 37, 39, 48, 55, 63, 76, 76, 87, 88, 96, 101, 103, 105, 109, 119, 123, 132, 135, 137, 140, 154, 160, 184, 199, 213, 240, 246, 259, 262, 273, 274, 276, 279, 286, 297, 297, 308, 453, 453, 456, 461, 521, 530, 539, 560, 576, 586, 592, 615], "ζ = 1/2": [-22, -22, 21, 21, 39, 39, 42, 42, 44, 44, 63, 63, 92, 92, 101, 101, 103, 103, 109, 109, 130, 130, 132, 132, 153, 153, 183, 183, 188, 188, 239, 239, 266, 266, 278, 278, 281, 281, 287, 287, 307, 307, 455, 455, 502, 502, 527, 527, 541, 541, 547, 547, 585, 585]}, "(0, 0, ζ)": {"ζ = 0": [-32, -26, 0, 0, 0, 13, 13, 26, 26, 61, 63, 63, 84, 84, 98, 106, 106, 110, 110, 111, 136, 137, 142, 155, 155, 170, 186, 186, 213, 230, 245, 245, 254, 256, 268, 268, 268, 268, 281, 291, 310, 311, 450, 452, 452, 452, 513, 513, 529, 529, 592, 592, 626, 630], "ζ = 1/4*": [-31, -27, 5, 5, 12, 12, 26, 26, 34, 62, 62, 67, 86, 86, 93, 95, 104, 104, 111, 111, 138, 141, 147, 153, 153, 168, 187, 187, 215, 228, 245, 245, 255, 256, 268, 268, 269, 269, 283, 290, 310, 311, 450, 452, 452, 452, 514, 514, 528, 528, 592, 592, 627, 629], "ζ = 1/2": [-29, -29, 9, 9, 10, 10, 25, 25, 61, 61, 66, 66, 82, 82, 89, 89, 103, 103, 112, 112, 140, 140, 152, 152, 160, 160, 187, 187, 221, 221, 245, 245, 255, 255, 268, 268, 269, 269, 286, 286, 311, 311, 451, 451, 452, 452, 516, 516, 527, 527, 592, 592, 628, 628]}}, "density_of_states": {"bin_width_cm-1": 40, "percent_of_modes": [10, 11, 14, 12, 4, 3, 14, 8, 0, 0, 0, 7, 3, 5, 5, 2], "percent_imaginary": 1.7}, "mean_frequency_cm-1": null, "zero_point_energy_meV_per_atom": null, "vibrational_entropy_J_per_K_mol_atoms": null, "isochoric_heat_capacity_J_per_K_mol_atoms": null}, "ground_state": {"method": "r²SCAN", "program": "our DFT code", "energy_above_hull_meV_per_atom": 11, "magnetic_order": "none"}, "notes_on_the_results": {"notes": ["There are imaginary modes at 4 of the 6 wavevectors that were calculated. The lowest calculated mode is 32i cm⁻¹ at Γ. It has 100% of its kinetic energy on F, and moves the atoms mostly perpendicular to c. F moves furthest. So the crystal would distort at 0 K, unless zero-point motion prevents it. Heat can make such a structure stable, which harmonic phonons can't show.", "The sums over the modes don't count as values, since they need every mode to be real. With every imaginary mode, which is 1.7% of all, taken as a real one of the same size, the sums over the zone give a mean frequency of 232 cm⁻¹, a zero-point energy of 43.1 meV per atom, and at 298 K an entropy of 34.1 and a heat capacity of 21.6 J/(K·mol of atoms). The lowest gap in the spectrum runs from 230 to 239 cm⁻¹.", "The remaining notes are on the crystal's structure and ground state.", "The crystal lies 11 meV per atom above another structure of this formula, one built by analogy with a form of Li₂HfF₆, in space group P-31m."]}, "run_times": {"this_property": ["Our DFT code, r²SCAN single point (18 atoms, 64 k-points): 12 s on 4 vCPUs (AMD EPYC).", "Our DFT code, r²SCAN single point, 41 runs: from 10 s (18 atoms, 64 k-points) to 34 s (36 atoms, 32 k-points) on 16 vCPUs (AMD EPYC), summing to 13 min.", "Our DFT code, r²SCAN DFPT permittivity and Born charges with their ground state (18 atoms, 64 k-points, further k-points of its own for the field's response): 19 s on 16 vCPUs (AMD EPYC).", "phonopy, phonon spectrum and thermal properties from given force constants (18 atoms): 2 s on 4 vCPUs (AMD EPYC).", "phonopy, phonon density of states from given force constants (18 atoms): 2 s on 4 vCPUs (AMD EPYC).", "phonopy, phonon dispersion from given force constants (18 atoms): 2 s on 4 vCPUs (AMD EPYC).", "Together these used 3.5 vCPU-hours."]}}